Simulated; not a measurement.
{"formula": "Y2Ru4IrB4", "space_group": "Fmmm", "property": "relaxed structure and formation energy", "method": {"name": "r²SCAN", "program": "dft", "known_error": "On alloys and other crystals with few anions or none in our tests, it missed measured formation enthalpies by 0.05 eV per atom and volumes by 1.5% on average. Its competing phases and elements may have used one too. Put on one zero, their energies agreed within 0.13 meV per atom in nine of ten, but about one magnetic run in fifty ended in another state."}, "notes": ["A learned potential took the relaxation's first steps, and DFT finished it. No distortion of lower symmetry was looked for, except any that an order of spins or orbitals brings, so the crystal may be unstable against one.", "The values with spin–orbit coupling rest on a further run, with no atom moved. All the others leave it out.", "The hull is built from a list of measured and predicted phases of these elements, in the same method. Most of those were relaxed by a learned potential and then loosely by DFT, which in a few left the potential's cell as it was.", "In our tests the cohesive energies of 22 transition metals missed by 0.4 eV per atom on average, and a compound carries its elements' errors in proportion.", "The states at the Fermi level are averaged over about 0.1 eV.", "A label such as Ru1 counts that element's sites, in the structure's order.", "The formation energy is relative to hcp Y (ferromagnetic in r²SCAN, unlike the real metal; the moments lower that metal by about 40 meV per Y atom), hcp Ru, fcc Ir and α-rhombohedral B.", "Our list of phases has no other structure of this formula, so none was compared."], "structure": {"cell": {"a": 5.492, "b": 9.496, "c": 11.534}, "sites": [["Y", "8i", 0, 0, 0.3599], ["Ru", "8e", 0.25, 0.25, 0], ["Ru", "8f", 0.25, 0.25, 0.25], ["Ir", "4a", 0, 0, 0], ["B", "16m", 0, 0.1651, 0.1316]], "relaxed_in": "r²SCAN", "before_relaxation": {"source": "a calculated one from the Open Quantum Materials Database", "space_group": "Fmmm", "cell": {"a": 5.514, "b": 9.59, "c": 11.562}, "sites": [["Y", "8i", 0, 0, 0.3595], ["Ru", "8e", 0.25, 0.25, 0], ["Ru", "8f", 0.25, 0.25, 0.25], ["Ir", "4a", 0, 0, 0], ["B", "16m", 0, 0.1631, 0.132]]}}, "values": {"formation_energy_eV_per_atom": -0.621, "energy_above_hull_meV_per_atom": 13, "cohesive_energy_eV_per_atom": 6.56, "band_gap_eV": 0.0, "states_at_fermi_level_per_eV_per_atom": 0.53, "unenhanced_sommerfeld_coefficient_mJ_per_K2_per_mol_of_atoms": 1.25, "density_g_per_cm3": 9.03, "volume_Å3_per_atom": 13.67, "magnetic_order": "none", "formation_energy_with_spin_orbit_eV_per_atom": -0.618, "band_gap_with_spin_orbit_eV": 0.0, "states_at_fermi_level_with_spin_orbit_per_eV_per_atom": 0.54, "dimensions_of_bonding": 3, "is_polar": false, "nearest_neighbours_Å": {"Ru–B": 2.1, "Ir–B": 2.18, "Y–Ru": 3.02}, "neighbours": {"Y": "8 Ru (4 at 3.02 and 4 at 3.18 Å), 8 B (2 at 3.06, 4 at 3.16 and 2 at 3.18 Å), 2 Ir at 3.19 Å and 1 Y at 3.23 Å", "Ru1": "4 B at 2.20 Å, 2 Ir at 2.74 Å, 4 Ru (2 at 2.75 and 2 at 2.88 Å) and 4 Y at 3.18 Å", "Ru2": "4 B at 2.10 Å, 4 Ru (2 at 2.75 and 2 at 2.88 Å) and 4 Y at 3.02 Å", "Ir": "4 B at 2.18 Å, 4 Ru at 2.74 Å and 4 Y at 3.19 Å", "B": "4 Ru (2 at 2.10 and 2 at 2.20 Å), 1 Ir at 2.18 Å and 4 Y (1 at 3.06, 2 at 3.16 and 1 at 3.18 Å)"}, "lowest_mixture_of_other_formulas": [{"formula": "Y4Ru5Ir3B8", "space_group": "C2", "share_of_atoms": 0.606, "formation_energy_eV_per_atom": -0.736, "structure_is_from": "our own calculations"}, {"formula": "YRu2B2", "space_group": "Fddd", "share_of_atoms": 0.303, "formation_energy_eV_per_atom": -0.617, "structure_is_by_analogy": true}, {"formula": "Ru", "share_of_atoms": 0.091}], "energy_above_that_mixture_meV_per_atom": 13}, "notes_on_the_results": {"notes": ["The relaxed crystal is itself among the listed phases, one from OQMD.", "No lower state came from starting with parallel or opposed spins."]}, "run_times": {"relaxation_and_ground_state": ["The learned potential PET-MAD, first guess at the structure, which DFT may not use (11 atoms): 10 s on 4 vCPUs (Intel Xeon).", "r²SCAN single point, 7 runs (11 atoms): from 10 s (75 k-points, spin-polarised) to 24 s (245 k-points, spin-polarised, light settings) on 4 vCPUs, summing to 1.8 min.", "r²SCAN single point, 6 runs: from 10 s (11 atoms, 9×9×9 k-mesh) to 49 s (22 atoms, 128 k-points, spin-polarised, light settings) on 16 vCPUs, summing to 1.9 min.", "r²SCAN relaxation, 2 runs (11 atoms): 14 s (256 k-points, 6 steps) and 15 s (9×9×9 k-mesh, 4 steps) on 16 vCPUs (AMD EPYC).", "r²SCAN single point with band energies (11 atoms, 7×7×7 k-mesh, bands at 258 k-points): 12 s on 16 vCPUs (AMD EPYC).", "r²SCAN single point with density of states (11 atoms, 135 k-points, 1,080-point k-mesh for the density of states): 9 s on 16 vCPUs (AMD EPYC).", "r²SCAN+SOC single point with density of states (11 atoms, 135 k-points, 1,080-point k-mesh for the density of states): 19 s on 16 vCPUs (Intel Xeon).", "Together these used 57 vCPU-minutes."]}}